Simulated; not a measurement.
{"formula": "C15H12N2O2", "space_group": "P2_1", "property": "refractive index and optical absorption", "method": {"name": "r²SCAN+rVV10 by independent particles, moved to HSE06's gap, without excitons, local fields, phonons or spin–orbit coupling", "program": "dft", "known_error": "In our tests on three crystals of molecules or rare-gas atoms the refractive index was 6 to 9% too high, partly because their relaxed cells are denser than the measured ones."}, "notes": ["Local fields, which are strong in a molecule or a molecular ion, would lower the index most along its bonds, and can halve the birefringence, though they hardly changed a carbonate's.", "The onsets rest on HSE06's gap, which is too narrow in such crystals, and leave out excitons, which lower a real edge and so take back much of that error, or reverse it. In our two tests, that gap lay 0.3 and 0.4 eV above the measured edge of absorption.", "Coordinates of k are in the reciprocal axes of the conventional cell.", "The remaining notes are on the crystal's structure and ground state.", "In a crystal of molecules, the gap in r²SCAN+rVV10 was typically 35 to 45% narrower than by G₀W₀ in our tests."], "values": {"refractive_index_at_long_wavelengths": 1.87, "electronic_permittivity": 3.48, "refractive_index_at_589_nm": 1.95, "refractive_index_at_589_nm_by_polarisation": {"nearly perpendicular to the bc plane": 1.61, "at 10° from c": 2.02, "along b": 2.18}, "birefringence_at_long_wavelengths": 0.465, "birefringence_at_589_nm": 0.574, "abbe_number": 13, "onset_of_direct_absorption_at_1_per_μm_eV": 3.66, "onset_above_band_gap_eV": 0.13, "onset_of_direct_absorption_at_10_per_μm_eV": 3.66, "direct_absorption_at_589_nm_per_μm": 0, "efficiency_of_an_ideal_solar_cell_0.5_μm_thick_by_direct_absorption_percent": 0.7}, "structure": {"cell": {"a": 3.726, "b": 14.109, "c": 10.9, "beta": 96.38}, "sites": [["C", "2a", 0.0249, 0, 0.0039], ["C", "2a", 0.0587, 0.1931, 0.6419], ["C", "2a", 0.0618, 0.2809, 0.585], ["C", "2a", 0.0682, 0.0877, 0.9467], ["C", "2a", 0.098, 0.9166, 0.9464], ["C", "2a", 0.18, 0.0931, 0.8307], ["C", "2a", 0.2043, 0.183, 0.765], ["C", "2a", 0.2117, 0.359, 0.6493], ["C", "2a", 0.2251, 0.9214, 0.8305], ["C", "2a", 0.3545, 0.2618, 0.8295], ["C", "2a", 0.3605, 0.3492, 0.7713], ["C", "2a", 0.3455, 0.8556, 0.7472], ["C", "2a", 0.3738, 0.7544, 0.7633], ["C", "2a", 0.4495, 0.1121, 0.3258], ["C", "2a", 0.4447, 0.9109, 0.6494], ["H", "2a", -0.0017, 0.6523, 0.0078], ["H", "2a", 0.055, 0.7876, 0.51], ["H", "2a", 0.0757, 0.4987, 0.9066], ["H", "2a", 0.0658, 0.6328, 0.4072], ["H", "2a", 0.0599, 0.8479, 0.987], ["H", "2a", 0.2122, 0.4276, 0.6041], ["H", "2a", 0.2547, 0.0938, 0.2471], ["H", "2a", 0.2931, 0.5783, 0.6854], ["H", "2a", 0.3552, 0.0904, 0.4126], ["H", "2a", 0.4699, 0.2534, 0.9248], ["H", "2a", 0.4858, 0.4092, 0.8213], ["H", "2a", 0.4457, 0.3861, 0.4323], ["O", "2a", 0.2889, 0.7096, 0.8515], ["O", "2a", 0.4915, 0.2128, 0.3338], ["N", "2a", 0.2599, 0.0094, 0.776], ["N", "2a", 0.3946, 0.0029, 0.6648]], "relaxed_in": "r²SCAN+rVV10", "starting_structure": "a measured one from the Crystallography Open Database"}, "ground_state": {"method": "r²SCAN+rVV10", "program": "dft", "energy_above_hull_meV_per_atom": 225, "magnetic_order": "none"}, "notes_on_the_results": {"notes": ["Every transition is moved up by 0.65 eV, which makes the least direct gap 3.66 eV, as in HSE06. The band gap in HSE06 is 3.53 eV, and without phonons nothing is absorbed between the two.", "The transition across r²SCAN+rVV10's least direct gap, at the zone-boundary point k = (0, 0, 0.5), is allowed: its Kane energy 2|p|²/m is 1.17 eV, as a mean over polarisations. That is summed over the 2 transitions within about 0.03 eV of the lowest. Another strong transition lies only 0.12 eV higher, and isn't counted.", "The polarisations' onsets lie close together: their spread, from where one reaches 1 per μm to where all do, is 0.04 eV.", "Up to 11 eV, the mean ε₂, smoothed by 0.1 eV, has 5 peaks, of which the lowest in energy and the most prominent are 5.4 at 3.8 eV, 4.3 at 5.3 eV, 4.7 at 6.0 eV and 0.86 at 7.6 eV.", "The remaining notes are on the crystal's structure and ground state.", "Its volume ends 6% smaller than in the measured structure from which it began. The calculation leaves out thermal and zero-point expansion."]}, "run_times": {"this_property": ["HSE06 single point with band energies (62 atoms, 20 k-points, bands at 6 k-points): 30 s on 32 vCPUs (AMD EPYC).", "r²SCAN+rVV10 single point with independent-particle optics (62 atoms, 28 k-points, 14-point k-mesh for the optics, 237 bands, k·p interpolation between the k-points): 42 s on 16 vCPUs (AMD EPYC).", "r²SCAN+rVV10 single point with independent-particle optics (62 atoms, 28 k-points, 1 k-point for the optics, 85 empty bands): 40 s on 16 vCPUs (AMD EPYC).", "Together these used 38 vCPU-minutes."]}}